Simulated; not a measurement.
{"reaction": "Bi(OiPr)3 + H2O → Bi(OH)(OiPr)2 + iPrOH", "what": "Exchange of OiPr in triisopropoxobismuth with H2O, in the gas", "ligands": {"OiPr": "isopropoxo", "OH": "hydroxo"}, "about": "Each species is calculated as one uncharged molecule in vacuum, in its lowest form found, whatever its form in a real solid, liquid or vapour. Molecules are chosen to fill series, and some have never been made.", "series": ["Exchange of OiPr in M(OiPr)3 with H2O, in the gas", "Exchange of X in BiX3 with H2O, in the gas"], "method": {"program": "The DFT code, in Gaussian basis sets, with all electrons and scalar relativity (X2C).", "structures": "Shapes, conformers and spins were searched with the learned potential OrbMol-v2. The lowest few of each spin were then relaxed in PBE0-D3(BJ), which also gave the harmonic vibrations. That used x2c-TZVPPall on C and H, and the energies' basis on other atoms.", "energies": "Single points on those structures, each with a search for lower electronic states, in x2c-TZVPPall (quadruple zeta from K on) with added diffuse functions, and with no counterpoise correction. Open shells are unrestricted, and so is a singlet where that lowers it. Each species has the spin that is lowest in ωB97M-V, which is the main method. ωB97M(2) is a double hybrid.", "CCSD(T)": "On restricted Hartree–Fock orbitals, in x2c-TZVPPall, plus MP2's change on going to x2c-QZVPPall with added diffuse functions. Hf to Hg instead have cc-pwCVTZ-PP and cc-pwCVQZ-PP, with core potentials. The valence is correlated, with any shells just under it, and the rest is frozen. It isn't extrapolated to a complete basis.", "thermal_terms": "An ideal gas at 1 bar, of rigid rotors with PBE0-D3(BJ)'s unscaled harmonic vibrations. The entropy of modes under about 100 cm⁻¹ is damped by Grimme's formula. Only one conformer counts, so entropies and free energies of floppy molecules are rough. All the methods share these terms, and the spin–orbit shift.", "charges_and_bond_orders": "Intrinsic charges and spin populations come from the DFT code's own form of intrinsic atomic orbitals, and bond orders are Wiberg–Mayer indices in similar orbitals.", "spin_orbit_coupling": "Its shift is that of self-consistent two-component PBE0, in a triple-zeta basis with spin–orbit core potentials on heavy atoms. A light degenerate radical has its first-order lowering instead, and a free F, Cl or Br atom has its hydride's shift plus that lowering (an atom's from the DFT code's built-in PBE atom)."}, "check_against_measurements": "This reaction counts as unchecked, as the check had too few cases like it. On 30 measured exchange enthalpies (nearly all the mean, per ligand, of replacing all of a centre's halides, methyls or hydrides with HF or water), ωB97M-V is off by a mean of 5 kJ/mol (11%), and passes the marks that were set beforehand.", "check_of_the_search": "Of 139 random reactions that were searched again, with 2.5 times the effort and other random starts, 0 of 263 species and 2 of 32 saddles came out over 4 kJ/mol lower. The largest fall in a barrier was 41 kJ/mol (13%). The reaction enthalpies moved by a mean of 0.1 kJ/mol (0.04%). That leaves out 1 whose repeat hadn't ended.", "products_less_reactants": {"enthalpy_at_298_K_kJ_per_mol": {"ωB97M-V": 6.6, "PBE0-D3(BJ)": 4.5, "r²SCAN-D4": 2.9, "ωB97M(2)": 7.4, "CCSD(T)": 10.3}, "agreement": "The 5 values leave its sign open, as at least one is within 4 kJ/mol of zero. They span 7 kJ/mol, or 113% of ωB97M-V's.", "its_parts_kJ_per_mol": {"ωB97M-V electronic energy": 5.7, "spin–orbit shift": -0.3, "PBE0-D3(BJ) zero-point energy": 5.2, "heating to 298 K": -4.0}, "PBE0-D3(BJ)_entropy_at_298_K_J_per_mol_K": 55, "ωB97M-V_Gibbs_energy_at_1_bar_kJ_per_mol": {"298 K": -10, "500 K": -23, "700 K": -37}, "D3(BJ)_dispersion's_part_of_PBE0's_value_kJ_per_mol": 14.7}, "barrier": {"path": "One step, in the reactant's spin, in which one molecule of the co-reactant binds to the centre, and passes a hydrogen to the leaving ligand's donor atom. No other mechanism was searched, and one may be faster. Any complex of the two reactants isn't calculated here. Where a Lewis acid meets a base such as NH3 or H2O, the barrier from their complex can be higher by 100 kJ/mol or more.", "search": "It's the lowest found in 48 tries with the learned potential OrbMol-v2, refined in PBE0-D3(BJ). Only the potential's own saddle, which lies close by, was followed downhill to both sides.", "check_against_measurements": "This kind of step is unchecked, as the check had no such case. A check on 9 measured activation energies (of β-hydride elimination from alkyls of B, Al and Ga, and of the decay of SiH4, Si2H6 and GeH4) missed its marks, as only 5 gave a saddle in PBE0. With ωB97M-V added for such saddles, 9 of the same cases give one, and ωB97M-V is off by a mean of 10 kJ/mol (6.3%), and most on Si2H6, whose saddle lies under its products. Its changes between like molecules are 83% off, and too few are clear for a verdict.", "from_the_separate_reactants_to_the_saddle_without_tunnelling": {"enthalpy_at_298_K_kJ_per_mol": {"ωB97M-V": 18.1, "PBE0-D3(BJ)": 11.0, "r²SCAN-D4": 1.8, "ωB97M(2)": 20.3, "CCSD(T)": 21.8}, "agreement": "The 5 values leave its sign open, as at least one is within 4 kJ/mol of zero. They span 20 kJ/mol, or 111% of ωB97M-V's.", "its_parts_kJ_per_mol": {"ωB97M-V electronic energy": 20.9, "spin–orbit shift": 1.5, "PBE0-D3(BJ) zero-point energy": 1.3, "heating to 298 K": -5.7}, "PBE0-D3(BJ)_entropy_at_298_K_J_per_mol_K": -150, "ωB97M-V_Gibbs_energy_at_1_bar_kJ_per_mol": {"298 K": 63, "500 K": 94, "700 K": 124}, "D3(BJ)_dispersion's_part_of_PBE0's_value_kJ_per_mol": -5.9}, "saddle_in_PBE0-D3(BJ)": {"imaginary_wavenumber_cm⁻¹": 532, "breaking": [{"bond": "O–H", "length_Å": 1.321, "order": 0.33}, {"bond": "Bi–O", "length_Å": 2.292, "order": 0.4}], "forming": [{"bond": "O–H", "length_Å": 1.115, "order": 0.51}, {"bond": "Bi–O", "length_Å": 2.303, "order": 0.41}], "moving_hydrogen's_intrinsic_charge_e": 0.37, "centre's_intrinsic_charge_e": 1.48, "atoms_Å": "Bi 0.000 0.000 0.000; C -1.183 0.984 3.248; C -0.975 1.992 2.127; C -0.732 3.384 2.679; O 0.124 1.643 1.321; H -0.281 0.921 3.861; H -2.020 1.270 3.889; H -1.397 -0.013 2.854; H -1.897 2.023 1.521; H 0.170 3.385 3.295; H -0.586 4.097 1.866; H -1.573 3.720 3.289; C -2.678 3.358 -1.570; C -1.318 2.763 -1.277; C -0.289 3.097 -2.338; O -1.462 1.348 -1.140; H -2.617 4.447 -1.616; H -3.391 3.084 -0.792; H -3.058 2.994 -2.528; H -0.957 3.133 -0.314; H -0.165 4.179 -2.415; H 0.679 2.658 -2.093; H -0.605 2.722 -3.315; C 3.791 1.816 -1.076; C 2.750 1.405 -0.054; C 3.374 0.718 1.145; O 1.842 0.537 -0.719; H 3.318 2.304 -1.930; H 4.509 2.511 -0.636; H 4.332 0.940 -1.440; H 2.214 2.293 0.295; H 4.103 1.369 1.632; H 2.609 0.472 1.885; H 3.880 -0.199 0.835; O -0.327 -0.351 -2.252; H -1.046 0.718 -1.961; H 0.501 -0.129 -2.687"}}, "rates": {"method": "Transition-state theory for this one path, with no tunnelling or recrossing, for a free precursor molecule in 100 Pa of the co-reactant. It's capped where the step or its reverse would outrun the collisions of hard spheres 5 Å across. Where the two bind by over about 90 kJ/mol, most of the precursor can be held as their complex, and reacts more slowly than this. It's the forward rate alone, in the high-pressure limit, so a small molecule at a reactor's pressure can be far slower, and a surface far faster. The rates aren't checked against measurements, and an error of 10 kJ/mol changes one 8-fold at 300 °C. The methods share their entropies, whose error can be tenfold too, and isn't in the spread.", "200 °C": {"log10_of_the_rate_per_s": {"ωB97M-V": 0.1, "PBE0-D3(BJ)": 0.9, "r²SCAN-D4": 1.9, "ωB97M(2)": -0.1, "CCSD(T)": -0.3}, "spread_across_methods_in_powers_of_ten": 2.2, "in_ωB97M-V": {"set_by": "the saddle", "ΔH_kJ_per_mol": 18, "log10_of_the_prefactor_of_exp(−ΔH/RT)_per_s": 2.1}}, "300 °C": {"log10_of_the_rate_per_s": {"ωB97M-V": 0.5, "PBE0-D3(BJ)": 1.2, "r²SCAN-D4": 2.0, "ωB97M(2)": 0.3, "CCSD(T)": 0.2}, "spread_across_methods_in_powers_of_ten": 1.8, "in_ωB97M-V": {"set_by": "the saddle", "ΔH_kJ_per_mol": 18, "log10_of_the_prefactor_of_exp(−ΔH/RT)_per_s": 2.2}}, "400 °C": {"log10_of_the_rate_per_s": {"ωB97M-V": 0.8, "PBE0-D3(BJ)": 1.4, "r²SCAN-D4": 2.1, "ωB97M(2)": 0.7, "CCSD(T)": 0.5}, "spread_across_methods_in_powers_of_ten": 1.6, "in_ωB97M-V": {"set_by": "the saddle", "ΔH_kJ_per_mol": 19, "log10_of_the_prefactor_of_exp(−ΔH/RT)_per_s": 2.3}}}, "species": [{"species": "Bi(OiPr)3", "name": "triisopropoxobismuth", "formula": "C9H21BiO3", "spin": "singlet", "starts_relaxed": {"by the learned potential": 56, "by DFT, until clearly higher": 2}, "in_PBE0-D3(BJ)": {"bonds_to_the_centre": [{"ligand": "OiPr", "count": 3, "distances_Å": {"Bi–O": 2.052}, "bond_order": 0.74, "relaxed_force_constant_N_per_m": 265, "ligand's_intrinsic_charge_e": -0.49}], "angles_degrees": {"O–Bi–O": [97, 98]}, "centre's_charge_e": {"intrinsic": 1.46, "Bader": 1.81}, "dipole_moment_D": 0.36, "highest_filled_level_eV": -7.25, "orbital_gap_eV": 6.57, "zero_point_energy_kJ_per_mol": 769.6, "entropy_at_298_K_J_per_mol_K": 578, "strongest_harmonic_infrared_bands_[cm⁻¹,km/mol]": [[990, 187], [1141, 144], [1163, 180], [3045, 126], [3130, 246]], "atoms_Å": "Bi 0.000 0.000 0.000; C -2.397 1.318 2.616; C -0.903 1.554 2.510; C -0.277 1.872 3.852; O -0.257 0.401 1.996; H -2.593 0.456 3.259; H -2.902 2.188 3.041; H -2.824 1.125 1.630; H -0.740 2.409 1.839; H -0.425 1.037 4.540; H 0.796 2.038 3.745; H -0.726 2.766 4.289; C -2.019 3.704 -0.777; C -0.821 2.803 -0.996; C -0.273 2.909 -2.406; O -1.231 1.472 -0.727; H -1.756 4.749 -0.956; H -2.390 3.608 0.244; H -2.824 3.427 -1.461; H -0.027 3.102 -0.298; H 0.016 3.937 -2.636; H 0.608 2.275 -2.521; H -1.031 2.593 -3.126; C 3.145 2.916 -0.032; C 2.351 1.865 0.717; C 3.210 1.084 1.692; O 1.779 0.993 -0.245; H 2.502 3.462 -0.724; H 3.596 3.629 0.661; H 3.941 2.441 -0.609; H 1.559 2.369 1.288; H 3.682 1.750 2.418; H 2.603 0.361 2.239; H 3.994 0.549 1.152"}}, {"species": "H2O", "name": "water", "formula": "H2O", "smiles": "O", "spin": "singlet"}, {"species": "Bi(OH)(OiPr)2", "name": "hydroxodiisopropoxobismuth", "formula": "C6H15BiO3", "spin": "singlet", "starts_relaxed": {"by the learned potential": 40, "by DFT, until clearly higher": 3}, "in_PBE0-D3(BJ)": {"bonds_to_the_centre": [{"ligand": "OH", "count": 1, "distances_Å": {"Bi–O": 2.047}, "bond_order": 0.78, "relaxed_force_constant_N_per_m": 286, "ligand's_intrinsic_charge_e": -0.49}, {"ligand": "OiPr", "count": 1, "distances_Å": {"Bi–O": 2.05}, "bond_order": 0.75, "relaxed_force_constant_N_per_m": 271, "ligand's_intrinsic_charge_e": -0.49}, {"ligand": "OiPr", "count": 1, "distances_Å": {"Bi–O": 2.06}, "bond_order": 0.72, "relaxed_force_constant_N_per_m": 266, "ligand's_intrinsic_charge_e": -0.49}], "angles_degrees": {"O–Bi–O": [88, 95, 100]}, "centre's_charge_e": {"intrinsic": 1.47, "Bader": 1.8}, "dipole_moment_D": 2.0, "highest_filled_level_eV": -7.5, "orbital_gap_eV": 6.53, "zero_point_energy_kJ_per_mol": 547.5, "entropy_at_298_K_J_per_mol_K": 517, "strongest_harmonic_infrared_bands_[cm⁻¹,km/mol]": [[569, 90], [989, 99], [1145, 84], [1159, 143], [3130, 134]], "atoms_Å": "Bi 0.000 0.000 0.000; O 0.317 -1.295 -1.553; H 0.200 -0.809 -2.376; C -3.212 -1.649 -1.264; C -2.883 -0.197 -0.976; C -4.126 0.627 -0.706; O -2.041 -0.108 0.163; H -3.872 -1.734 -2.130; H -2.301 -2.213 -1.465; H -3.715 -2.094 -0.402; H -2.370 0.229 -1.852; H -4.653 0.233 0.166; H -4.803 0.598 -1.562; H -3.866 1.667 -0.506; C -1.078 3.353 -2.445; C -0.704 2.744 -1.110; C 0.143 3.687 -0.274; O -0.004 1.540 -1.369; H -1.639 4.280 -2.307; H -1.693 2.659 -3.019; H -0.178 3.573 -3.022; H -1.631 2.525 -0.560; H 1.079 3.908 -0.791; H -0.382 4.626 -0.086; H 0.387 3.244 0.695"}}, {"species": "iPrOH", "name": "isopropanol", "formula": "C3H8O", "smiles": "CC(C)O", "spin": "singlet"}], "run_times": ["search over shapes, conformers and spins, with the learned potential OrbMol-v2, 4 runs (3 to 34 atoms): 13 to 527 s each on 4 vCPUs (AMD EPYC).", "PBE0-D3(BJ) relaxations and vibrations, in the DFT code, 2 runs (25 to 34 atoms): 460 to 694 s each on 16 vCPUs (AMD EPYC).", "single points in four functionals, with PBE0's charges and bond orders, in the DFT code, 3 runs (25 to 37 atoms): 150 to 334 s each on 16 vCPUs (AMD EPYC).", "PBE0-D3(BJ) relaxations and vibrations, in the DFT code, 2 runs (3 to 12 atoms): 7 to 21 s each on 4 vCPUs (AMD EPYC).", "single points in four functionals, with PBE0's charges and bond orders, in the DFT code, 2 runs (3 to 12 atoms): 13 to 40 s each on 4 vCPUs (AMD EPYC).", "PBE0 single points without and with spin–orbit coupling, in the DFT code, 2 runs (34 to 37 atoms): 34 to 39 s each on 16 vCPUs (AMD EPYC).", "CCSD(T) in a triple-zeta basis, and MP2 in a quadruple-zeta one, in the DFT code, 3 runs (25 to 37 atoms): 33 to 98 s each on one H200.", "PBE0 single points without and with spin–orbit coupling, in the DFT code, 2 runs (3 to 12 atoms): 3 to 5 s each on 4 vCPUs (AMD EPYC).", "CCSD(T) in a triple-zeta basis, and MP2 in a quadruple-zeta one, in the DFT code (3 atoms): 3 s on 4 vCPUs (AMD EPYC).", "PBE0 single points without and with spin–orbit coupling, in the DFT code (25 atoms): 28 s on 8 vCPUs (AMD EPYC).", "CCSD(T) in a triple-zeta basis, and MP2 in a quadruple-zeta one, in the DFT code (12 atoms): 17 s on 8 vCPUs (AMD EPYC).", "search for the saddle point, with the learned potential OrbMol-v2 (37 atoms): 1,978 s on 4 vCPUs (AMD EPYC).", "PBE0-D3(BJ) saddle search and vibrations, in the DFT code (37 atoms): 551 s on 16 vCPUs (AMD EPYC)."]}